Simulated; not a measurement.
{"series": "Scattering at Ir(111), with roughness on the atoms' scale", "what_changes": "the roughness", "about": "These values are gathered from the members' own records, and the series may have further members that aren't given here. A pair of members is compared in the methods that have both. The methods disagree on it if two put it in opposite orders, each by more than any stated margin, and it's otherwise too close to tell if one is within that margin. Signs are counted likewise. A percentage is null where the mean size is within the margin. Agreement between methods doesn't show that they're right.", "quantities": [{"quantity": "drift_lost", "methods_and_checks": ["Plane-wave PAW DFT in the DFT code gave the probabilities with which the face reflects each Bloch state at the Fermi level of a half-infinite crystal into each other one. Boltzmann's equation then gave what that costs a current along the face, with the crystal's own band velocities and one mean free path for all states. Nothing is fitted. Structures were relaxed in r²SCAN (with rVV10 under a sheet), in cells about 1 nm wide, but for steps and ordered layers. A learned potential first relaxed any defects and roughness, and annealed or melted any cover that was laid at random, which may have ordered. All methods share those structures. Faces and their endings were chosen by their geometry, and not by their energies. drift_lost is 0 for a face that keeps every electron's velocity along it, and 1 for a diffuse one, and it passes 1 where electrons are turned back. One minus it is the specularity that gives a thick film the same resistivity under Fuchs' boundary condition on this crystal's own Fermi surface. That isn't the one that the free-electron formula would fit, nor the share that keeps its wavevector. The added resistivity times the thickness is for one such face on a film that is much thicker than the mean free path, and doesn't depend on that path. Both are means over the current's directions in the face, unless one is named. A point defect's cross-section is the rise in drift_lost over the flat bare face's, times the area for each defect. The atoms are frozen. Left out are roughness on scales beyond the cell, any conduction by surface states or by a covering layer itself, collisions while an electron lingers at the face, and a thin film's own quantised bands. This method missed its lab check. The main method differed from 14 measured rises in resistivity of thin single-crystal films, of 6 elemental metals, by a factor of 1.8 on average (all too low), with a guessed roughness or cover and the other face diffuse. In the one magnet it was over fourfold too low. It differed from 12 measured effects of covering or roughening a face by a factor of 2.0 on average, and on differences between one metal's covers did hardly better than predicting none. Nearly all of those measurements are from one laboratory. No compound has a firm check. Earlier calculations of scattering at faces missed too. For adsorbates in eight small cells, a cutoff of 570 eV, a thicker slab and a denser self-consistent mesh each moved drift_lost by at most 1.5%, four times the summed k-points by at most 3% (but one bare face's by 7%), and a deeper and finer relaxation by at most 6%. Cells 1.5 times as wide moved it by at most 3% for four rough faces and by +13% for an oxidised one, and raised four lone adsorbates' cross-sections by 0 to 23%. A smearing of 0.2 eV can itself change a face's reflections. Quantum wave packets, in tight-binding models fitted to DFT, were run on wide unrelaxed films 4 to 10 nm thick, with a lifetime of 15 fs. Their rise over the bulk's resistivity was the following multiple of this model's for the same finite film: 1.07 to 1.4 for rough Cu(111) and Cu(100), 1.4 to 1.6 for rough Rh(111), 1.6 to 2.4 for rough Mo(100), 0.8 to 0.9 for flat Cu(111), 1.2 to 1.3 for flat Rh(111), and 1.6 to 1.9 for flat Mo(100). On flat Cu(100) they gave a rise of 2 to 4%, where this model gives under 0.5%."], "members": [{"member": "flat and bare", "r²SCAN": 0.506, "PBEsol": 0.536, "LAK": 0.478, "PBEsol+SOC": 0.495}, {"member": "a quarter of a further layer, on random sites", "note": "A whole layer of the conductor is 2.22 Å thick.", "r²SCAN": 0.832, "PBEsol": 0.834, "LAK": 0.837, "PBEsol+SOC": 0.817}, {"member": "half of a further layer, on random sites", "note": "A whole layer of the conductor is 2.22 Å thick.", "r²SCAN": 0.857, "PBEsol": 0.857, "LAK": 0.865, "PBEsol+SOC": 0.852}, {"member": "three quarters of a further layer, on random sites", "note": "A whole layer of the conductor is 2.22 Å thick.", "r²SCAN": 0.838, "PBEsol": 0.833, "LAK": 0.845, "PBEsol+SOC": 0.826}, {"member": "about half of a further layer, on the sites nearest to one point", "note": "It has one in each 102 Å². A whole layer of the conductor is 2.22 Å thick.", "r²SCAN": 0.825, "PBEsol": 0.819, "LAK": 0.831, "PBEsol+SOC": 0.806}, {"member": "about one further layer's atoms, heaped two layers high about one point", "note": "It has one in each 102 Å². A whole layer of the conductor is 2.22 Å thick.", "r²SCAN": 0.904, "PBEsol": 0.904, "LAK": 0.912, "PBEsol+SOC": 0.881}, {"member": "half of a further layer, as a strip between two straight steps", "note": "A whole layer of the conductor is 2.22 Å thick. Its steps are about 14.1 Å apart.", "r²SCAN": 0.731, "PBEsol": 0.739, "LAK": 0.72, "PBEsol+SOC": 0.713}], "agreement": {"margin": 0.02, "all methods": {"on_each_member's_sign": {"agree": 7, "disagree": 0}, "on_each_pair's_order": {"agree": 17, "disagree": 0, "too_close_to_tell": 4}}, "PBEsol against r²SCAN": {"on_each_member's_sign": {"agree": 7, "disagree": 0}, "on_each_pair's_order": {"agree": 17, "disagree": 0, "too_close_to_tell": 4}, "mean_difference": 0.00414, "mean_absolute_difference_as_percent_of_the_mean_size": 0.9, "mean_absolute_difference_in_changes_between_members_as_percent_of_their_mean_size": 9.3}, "LAK against r²SCAN": {"on_each_member's_sign": {"agree": 7, "disagree": 0}, "on_each_pair's_order": {"agree": 17, "disagree": 0, "too_close_to_tell": 4}, "mean_difference": -0.000714, "mean_absolute_difference_as_percent_of_the_mean_size": 1.3, "mean_absolute_difference_in_changes_between_members_as_percent_of_their_mean_size": 10.1}, "PBEsol+SOC against r²SCAN": {"on_each_member's_sign": {"agree": 7, "disagree": 0}, "on_each_pair's_order": {"agree": 17, "disagree": 0, "too_close_to_tell": 4}, "mean_difference": -0.0147, "mean_absolute_difference_as_percent_of_the_mean_size": 1.9, "mean_absolute_difference_in_changes_between_members_as_percent_of_their_mean_size": 5.2}}}]}